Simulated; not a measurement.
{"formula": "Y8Ir", "space_group": "P-62m", "property": "Bader charges", "method": {"name": "r²SCAN, with Bader's analysis of the density", "program": "our DFT code", "known_error": "In our tests on over 100 crystals, our DFT code's and VASP's mean charges of an element differed by 0.01 e in the median, and by about 0.3 e at most, in perchlorates, where our DFT code's match a calculation with all the electrons."}, "notes": ["Sites are numbered by element in the order of the structure's list, and are given only where an element's atoms differ by 0.05 e or more.", "A Bader charge is not an oxidation state: in a salt it's usually smaller, and in an alloy it also counts how the atoms share the space.", "Our own script averages the atoms' charges, and gives any maximum of the density on a bond between two like atoms of a non-metal or metalloid to those atoms.", "Electrons between the atoms, as in an electride, count as an atom's unless the density has a maximum there.", "The values leave out spin–orbit coupling."], "caution": "The crystal's structure or ground state is in some doubt; see the notes after the results.", "values": {"mean_charges_e": {"Y": 0.34, "Ir": -2.75}, "charges_of_unlike_sites_e": {"Y1": -0.8, "Y2": 1.19, "Y3": 0.26}, "mean_basin_volumes_Å3": {"Y": 29.4, "Ir": 37.0}}, "structure": {"cell": {"a": 9.183, "c": 3.732}, "sites": [["Y", "2c", "1/3", "2/3", 0], ["Y", "3f", 0.2351, 0, 0], ["Y", "3g", 0.6133, 0, 0.5], ["Ir", "1b", 0, 0, 0.5]], "relaxed_in": "r²SCAN", "starting_structure": "a calculated one from the Open Quantum Materials Database"}, "ground_state": {"method": "r²SCAN", "program": "our DFT code", "energy_above_hull_meV_per_atom": 64, "magnetic_order": "ferromagnetic", "kind_of_order_is_decided_in_this_method": false}, "notes_on_the_results": {"notes": ["The remaining notes are on the crystal's structure and ground state.", "The magnetic order is undecided, since the lowest states are too close to rank with confidence. DFT often gives a metal weak moments that the real one lacks, so this one's may not be real."]}, "run_times": {"this_property": ["Our DFT code, r²SCAN single point with Bader charges (9 atoms, 468 k-points, spin-polarised): 39 s on 16 vCPUs (AMD EPYC)."]}}